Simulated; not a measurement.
{"formula": "Co5Ni6Rh", "space_group": "Cmmm", "property": "magnetic ground state among collinear orders", "method": {"name": "r²SCAN", "program": "dft", "known_error": "On metals of V to Ni other than oxides and halides in our tests, it told rightly whether a magnet has a net moment or is an antiferromagnet in 82 of 96, made strong magnets' net moments 14% too large on average, and gave moments to 13 of 22 that have no magnetic order. Its competing phases and elements may have used any of our builds. Put on one zero, their energies agreed within 0.13 meV per atom in nine of ten, but about one magnetic run in fifty ended in another state."}, "notes": ["The moments are spins alone, and a site's is that within a sphere whose radius is about 0.4 of its atom's shortest bond.", "A label such as Co1 counts that element's sites, in the structure's order.", "Moments that are too large can reverse the polarisation's sign, as they do in iron.", "r²SCAN puts the magnetic metals Cr, Fe and Co too low in energy beside many of their compounds, so one that has been made can seem unstable, most of all where that element is among its competing phases.", "In our tests r²SCAN made most magnetic metals' net moments too large, a few by over half. A weak moment can be several times too large, and even a large one may not be real."], "caution": "Some of these results are doubtful; see the notes after them.", "structure": {"cell": {"a": 3.48, "b": 10.431, "c": 7.25}, "sites": [["Co", "2a", 0, 0, 0], ["Co", "4i", 0, 0.3339, 0], ["Co", "4j", 0, 0.3281, 0.5], ["Ni", "4l", 0, 0.5, 0.2438], ["Ni", "8n", 0, 0.168, 0.2457], ["Rh", "2d", 0, 0, 0.5]], "relaxed_in": "r²SCAN", "starting_structure": "a calculated one from the Alexandria database"}, "values": {"magnetic_order": "ferromagnetic", "kind_of_order_is_decided_in_this_method": true, "net_moment_μB_per_formula_unit": 14.82, "magnetisation_T": 1.31, "site_moments_μB": {"Co1": 2.0, "Co2": 2.02, "Co3": 2.07, "Ni1": 0.82, "Ni2": 0.81, "Rh": 0.86}, "spin_polarisation_at_fermi_level_percent": -56, "list_of_orders": [{"order": "parallel spins", "energy_meV_per_magnetic_atom": 0}, {"order": "spins opposed in none of the Co3–Co3 pairs at 2.38 Å, all of the Co1–Co2 pairs at 2.45 Å, none of the Co2–Ni1 pairs at 2.47 Å and none of the Co3–Ni2 pairs at 2.49 Å", "energy_meV_per_magnetic_atom": 88}, {"order": "spins opposed in none of the Co3–Co3 pairs at 2.38 Å, none of the Co1–Co2 pairs at 2.45 Å, none of the Co2–Ni1 pairs at 2.47 Å and all of the Co3–Ni2 pairs at 2.49 Å (0.6 μB on Ni and 0.1 μB on Rh)", "energy_meV_per_magnetic_atom": 107}, {"order": "spins opposed in all of the Co3–Co3 pairs at 2.38 Å, none of the Co1–Co2 pairs at 2.45 Å, none of the Co2–Ni1 pairs at 2.47 Å and all of the Co3–Ni2 pairs at 2.49 Å", "energy_meV_per_magnetic_atom": 139}]}, "ground_state": {"method": "r²SCAN", "program": "dft", "energy_above_hull_meV_per_atom": 12}, "notes_on_the_results": {"notes": ["By their coarse meshes of k-points, the list's energies can be several meV off.", "The polarisation is averaged over about 0.1 eV, and is negative since it favours the minority spin.", "This is the lowest state found from 52 collinear starts. The list's distances and energies, per Co or Ni atom, are from rougher runs with fewer k-points, on the structure relaxed from parallel spins. The list leaves out further states, from +94 up.", "The ground state leaves out spin–orbit coupling, which is strong on Rh, and can change or remove the moments, and with them the order and any gap."]}}